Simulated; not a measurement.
{"formula": "RbBiCuCl6", "space_group": "C2", "property": "refractive index and optical absorption", "method": {"name": "r²SCAN+rVV10 by independent particles, moved to HSE06's gap, without excitons, local fields, phonons or spin–orbit coupling", "program": "dft", "known_error": "We have no test on magnets, and in our tests on 54 other crystals with direct gaps over 1.2 eV, it missed the refractive index measured below the gap by 3% on average."}, "notes": ["The onsets share the error of HSE06's gap. In our tests on 44 magnetic insulators of 3d metals, HSE06 missed the measured gap, mostly an edge of absorption, by 0.7 eV on average, and was usually too wide.", "Coordinates of k are in the reciprocal axes of the conventional cell.", "The remaining notes are on the crystal's structure and ground state.", "r²SCAN binds monovalent Cu in halides too weakly against divalent Cu and the metal, by 0.3 to 0.5 eV for each Cu atom in our tests against measurement. So it makes the real CuCl, CuBr and CuI unstable, and halides with less Cu too stable.", "Without a U, the gap in r²SCAN+rVV10 of a compound with moments on an open d shell can be several times too narrow.", "r²SCAN+rVV10 can choose the wrong magnetic order, or give one to a crystal that really has none."], "caution": "Some of these results are doubtful; see the notes after them.", "values": {"refractive_index_at_long_wavelengths": 1.82, "electronic_permittivity": 3.32, "refractive_index_at_589_nm": 1.88, "refractive_index_at_589_nm_by_polarisation": {"at 33° from c": 1.8, "along b": 1.92, "at 39° from a": 1.92}, "birefringence_at_long_wavelengths": 0.098, "birefringence_at_589_nm": 0.117, "abbe_number": null, "onset_of_direct_absorption_at_1_per_μm_eV": 2.55, "onset_above_band_gap_eV": 0.09, "onset_of_direct_absorption_at_10_per_μm_eV": 4.54, "direct_absorption_at_589_nm_per_μm": 0, "efficiency_of_an_ideal_solar_cell_0.5_μm_thick_by_direct_absorption_percent": 5.9}, "structure": {"cell": {"a": 7.025, "b": 11.2, "c": 7.023, "beta": 95.39}, "sites": [["Rb", "2a", 0, 0, 0], ["Bi", "2b", 0, 0.6556, 0.5], ["Cu", "2b", 0, 0.3099, 0.5], ["Cl", "4c", 0.1259, 0.4524, 0.7082], ["Cl", "4c", 0.1701, 0.1659, 0.6799], ["Cl", "4c", 0.1934, 0.7937, 0.7498]], "relaxed_in": "r²SCAN+rVV10", "starting_structure": "a calculated one from the Alexandria database"}, "ground_state": {"method": "r²SCAN+rVV10", "program": "dft", "energy_above_hull_meV_per_atom": 53, "magnetic_order": "ferromagnetic", "kind_of_order_is_decided_in_this_method": false}, "notes_on_the_results": {"notes": ["Every transition is moved up by 1.29 eV, which makes the least direct gap 2.54 eV, as in HSE06. The band gap in HSE06 is 2.46 eV, and without phonons nothing is absorbed between the two.", "The transition across r²SCAN+rVV10's least direct gap, at the zone-boundary point k = (0, 1, 0.5), is weak: its Kane energy 2|p|²/m is 0.03 eV, as a mean over polarisations. The first transition at that point whose mean Kane energy is 1 eV or more lies 2.51 eV higher.", "Some polarisation reaches 1 per μm at 2.54 eV, and at 2.65 eV all of them do, a spread of 0.11 eV. The first polarisation lies at 7° from a and the last at 19° from c, 84° apart.", "Up to 10 eV, the mean ε₂, smoothed by 0.1 eV, has 6 peaks, of which the lowest in energy and the most prominent are 0.58 at 3.6 eV, 4.4 at 6.0 eV, 4.7 at 6.5 eV and 3.9 at 7.1 eV.", "The mean index rises by 0.1161 from 656 to 486 nm, for an Abbe number of 7.6, which doesn't count, since the crystal absorbs at or near those wavelengths.", "Sunlight (AM1.5G) offers 6.8 mA/cm² above the band gap of 2.46 eV, of which a film 500 nm thick on a mirror, with no reflection at its front, absorbs 3.0 by direct transitions. With only the radiative loss of a perfect absorber with that gap, a film's efficiency would be 5.9%. That is as uncertain as the absorption near the edge.", "The shift exceeds the gap that it corrects, so the strength of the absorption near the edge is uncertain. Where that absorption is strong, the index is uncertain too, even at long wavelengths. In a magnet one shift for all transitions is crude, and those within an ion's own shell, which colour many such crystals, are missing. If p, d or f levels of Bi form a band edge, spin–orbit coupling mixes them, which can brighten a weak or forbidden transition, though not one that parity forbids, and can shrink the spread between polarisations.", "The remaining notes are on the crystal's structure and ground state.", "The magnetic order is undecided, since the lowest states are too close to rank with confidence.", "The gap depends on the order: in r²SCAN+rVV10 and on the same k-points, another state, with opposed spins and no net moment, has a gap that is 0.10 eV wider."]}, "run_times": {"this_property": ["HSE06 single point with band energies (9 atoms, 30 k-points, bands at 5 k-points, spin-polarised): 48 s on 16 vCPUs (Intel Xeon).", "r²SCAN+rVV10 single point with independent-particle optics (9 atoms, 192 k-points, 92 bands, k·p interpolation between the k-points, spin-polarised): 37 s on 16 vCPUs (AMD EPYC).", "r²SCAN+rVV10 single point with independent-particle optics (9 atoms, 192 k-points, 1 k-point for the optics, 15 empty bands, spin-polarised): 83 s on 16 vCPUs (Intel Xeon).", "Together these used 45 vCPU-minutes."]}}